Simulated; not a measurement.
{"formula": "GdScO3", "space_group": "Pnma", "property": "relaxed structure and ground state", "method": {"name": "vdW-DF-cx", "program": "VASP 6.6.1", "in_general": "The crystal is relaxed with density functional theory in VASP, a plane-wave PAW code, using vdW-DF-cx, a nonlocal van der Waals functional, with spin. DFT starts from a learned potential's guess (PET-MAD or PET-OMat) where that lies near the starting structure, and from the starting structure too where the guess goes far. A few collinear magnetic orders are tried wherever a moment survives, and the relaxation keeps the starting symmetry unless such an order lowers it. All this is at 0 K, for perfectly ordered crystals, without zero-point energy, spin–orbit coupling or a Hubbard U. VASP gives the energies, forces and stresses, and our own optimiser moves the atoms and the cell, with the stress corrected for the finite cutoff."}, "structure": {"cell": {"a": 5.735, "b": 7.907, "c": 5.459}, "sites": [["Gd", "4c", 0.0614, 0.25, 0.4818], ["Sc", "4a", 0, 0, 0], ["O", "4c", 0.45, 0.25, 0.6224], ["O", "8d", 0.1952, 0.5638, 0.6924]], "relaxed_in": "vdW-DF-cx", "starting_structure": "a measured one from the Crystallography Open Database", "before_relaxation": {"space_group": "Pnma", "cell": {"a": 5.742, "b": 7.926, "c": 5.482}, "sites": [["Gd", "4c", 0.0594, 0.25, 0.4839], ["Sc", "4a", 0, 0, 0], ["O", "4c", 0.4494, 0.25, 0.6201], ["O", "8d", 0.1956, 0.5623, 0.6927]]}}, "values": {"volume_Å3_per_atom": 12.38, "density_g_per_cm3": 6.71, "formation_energy_eV_per_atom": -3.677, "band_gap_eV": 3.37, "least_direct_gap_eV": 3.37, "magnetic_order": "antiferromagnetic", "net_spin_moment_μB_per_formula_unit": 0.0, "largest_atomic_spin_moment_μB": 6.78}, "measured": ["Measured at an unlisted temperature: a = 5.742 Å, b = 7.926 Å and c = 5.482 Å (Zhurnal Neorganicheskoi Khimii 32, 2087, 1987; COD 1539552). The relaxed volume is 0.8% smaller. In the measured cell, the relaxed fractional coordinates put every atom within 0.02 Å of its measured place."], "notes_on_the_results": {"notes": ["Relaxed GdScO₃: space group Pnma, 20 atoms in the primitive cell, 12.38 Å³ per atom, 6.71 g/cm³", "Neighbours: Gd has 8 O at 2.25 to 2.84 Å [1 more O at 3.36 Å]. Sc has 6 O (2 at 2.08, 2 at 2.10 and 2 at 2.11 Å) [ScO₆ octahedron]. O1 has 2 Sc at 2.11 Å and 2 Gd at 2.25 and 2.36 Å. O2 has 2 Sc at 2.08 and 2.10 Å and 3 Gd (1 at 2.29, 1 at 2.57 and 1 at 2.84 Å). The shortest Gd–Sc distance is 3.20 Å, Gd–Gd 3.82 Å and Sc–Sc 3.95 Å.", "Formation energy: −3.677 eV per atom, from hcp Gd (space group P6_3/mmc, antiferromagnetic in vdW-DF-cx, unlike the real metal), hcp Sc (space group P6_3/mmc) and O₂ molecules.", "Magnetism: antiferromagnetic, with no net moment. Spins are opposed in all of the Gd–Gd pairs at 3.82 Å and in all at 4.02 Å. The spins form alternating (110) layers, 2.3 Å apart. The pairs that O bridges at over 140° are Gd–O–Gd at 5.27 Å (154°), all parallel. The moments within atomic spheres, whose radii are about 0.4 of each atom's shortest bond and so grow with it, are Gd ±6.78 μB.", "This is the lowest state found from 14 collinear starts. On the structure relaxed from parallel spins, rougher runs with fewer k-points give the states these energies in meV per Gd, by the share of Gd–Gd pairs that are opposed: this order (all at 3.82 Å, all at 4.02 Å, all at 4.10 Å and none at 5.27 Å), −2.8; all at 3.82 Å, half at 4.02 Å, all at 4.10 Å and half at 5.27 Å, −2.6; half at 3.82 Å, half at 4.02 Å, half at 4.10 Å and half at 5.27 Å, −2.3; all at 3.82 Å, none at 4.02 Å, all at 4.10 Å and all at 5.27 Å, −1.9; parallel, 0. With the full k-points, and relaxed only where that promised a gain, this state lies 2.8 meV per Gd below parallel spins. This order promised next to none, so its structure is the one to which the parallel start relaxed. The list leaves out further states, from −1.7 up.", "Band gap (vdW-DF-cx): 3.37 eV, direct, at Γ."]}, "run_times": {"this_calculation": ["VASP, vdW-DF-cx single point, 20 runs (spin-polarised): from 1.8 min (20 atoms, 24 k-points, light settings) to 11 min (40 atoms, 16 k-points, light settings) on 32 vCPUs, summing to 1.9 h.", "The learned potential PET-OMat, finite-difference Hessian to precondition DFT's relaxation (20 atoms): 9 s on 4 vCPUs (Intel Xeon).", "VASP, vdW-DF-cx relaxation (20 atoms, 24 k-points, spin-polarised, 3 steps): 4.3 min on 32 vCPUs (AMD EPYC).", "VASP, vdW-DF-cx single point with band energies (20 atoms, 90 k-points, bands at 84 k-points, spin-polarised): 13 min on 32 vCPUs (Intel Xeon).", "Together these used 68 vCPU-hours."]}}